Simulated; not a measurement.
{"formula": "Ba3FeO5", "space_group": "Fmmm", "property": "magnetic ordering temperature, exchange couplings and magnons", "method": {"name": "r²SCAN linear response, with a classical Monte Carlo", "program": "The DFT code and UppASD 6.0.2", "known_error": "For each of ten metals of 3d elements in our tests, it gave too high an ordering temperature, by a factor of up to two, and for SrFeO₃ by four."}, "notes": ["These values belong to the calculated collinear order, which may well not be the real one, and another order would have others.", "The spins are turned slightly, with all the electrons free to relax, and the energy is mapped on E = −Σ J e·e over pairs of unit vectors, so a positive J favours parallel spins.", "The response is on a k-mesh of 125 points, with 192 empty bands and a smearing of 0.05 eV.", "The response leaves out the U with which the crystal was relaxed.", "The model leaves out anisotropy, which can hold a collinear order against a small gain.", "The Curie–Weiss temperature is much rougher than an ordering temperature, and can have the wrong sign where couplings compete.", "A coupling's neighbours are the number of such pairs that an atom of its first site has, on average.", "An element's sites are numbered as they come in the structure.", "The remaining notes are on the crystal's structure and ground state.", "Another structure of this formula, one from our own calculations in space group I422, lies 19 meV per atom below the crystal.", "r²SCAN+U can choose the wrong magnetic order, or give one to a crystal that really has none.", "With a U, an order of the d orbitals can distort a crystal far more than it really does."], "caution": "Some of these results are doubtful; see the notes after them.", "structure": {"cell": {"a": 10.134, "b": 10.386, "c": 11.83}, "sites": [["Ba", "8f", 0.25, 0.25, 0.25], ["Ba", "8g", 0.1745, 0, 0], ["Ba", "8h", 0, 0.3221, 0], ["Fe", "8i", 0, 0, 0.2507], ["O", "8e", 0.25, 0.25, 0], ["O", "16m", 0, 0.1368, 0.1526], ["O", "16n", 0.1351, 0, 0.3463]], "relaxed_in": "r²SCAN+U (U = 2.5 eV on Fe)", "starting_structure": "a calculated one from the Alexandria database"}, "values": {"curie_temperature_K": null, "mean_field_temperature_K": null, "curie_weiss_temperature_K": -8.3, "model_keeps_the_order": false, "magnon_bandwidth_meV": null, "mean_spins_with_what_they_induce_μB": {"Fe": 3.98}, "chief_couplings": [{"pair": "Fe–Fe", "distance_Å": 5.07, "neighbours": 2, "J_meV": -0.05}, {"pair": "Fe–Fe", "distance_Å": 5.19, "neighbours": 2, "J_meV": -0.25}, {"pair": "Fe–Fe", "distance_Å": 5.9, "neighbours": 1, "J_meV": -0.52}, {"pair": "Fe–Fe", "distance_Å": 5.93, "neighbours": 1, "J_meV": -0.54}, {"pair": "Fe–Fe", "distance_Å": 7.79, "neighbours": 4, "J_meV": 0.26}, {"pair": "Fe–Fe", "distance_Å": 7.87, "neighbours": 4, "J_meV": -0.44}]}, "ground_state": {"method": "r²SCAN+U", "program": "dft", "energy_above_hull_meV_per_atom": 26, "magnetic_order": "ferromagnetic", "kind_of_order_is_decided_in_this_method": false}, "notes_on_the_results": {"notes": ["In this calculation it is an insulator, with a gap of 0.12 eV. That is judged on a k-mesh, between whose points so narrow a gap may close. The moment on O2 (0.21 μB) counts as induced, and not as a spin.", "All of one atom's couplings add up to: Fe −2.14 meV. The model fades them out between 7 and 14 Å, and each sum is of the faded ones, though the chief couplings are given whole.", "Cooled in UppASD, the model ends in another collinear order, 2.9 meV per spin below this order. In that state the Fe–Fe pairs at 5.93 Å that are parallel in this order have a mean cosine of −1.00, and the Fe–Fe pairs at 7.87 Å that are parallel in this order have a mean cosine of −1.00.", "In a classical Monte Carlo (UppASD) the cooled state orders at 12 K, against 14 K in mean field. Since that state isn't the collinear order that was calculated, neither of its temperatures is given as a value. Couplings from small turns may not hold so far from the calculated order, so they suggest only that turning some spins would lower it.", "In our tests this response put near neighbours' couplings up to about 4 meV too far in favour of the order that it started from. With couplings as weak as these, that can decide whether the order is stable, and raise its temperature and its magnons' energies and speeds.", "The remaining notes are on the crystal's structure and ground state.", "The crystal's relaxation began in space group I4/mcm with 18 atoms in the primitive cell, and didn't keep that symmetry.", "The magnetic order is undecided, since the lowest states are too close to rank with confidence.", "The crystal comes out as a metal with its U, which suits insulators: a U favours moments, and an order of charges or orbitals that would open a gap can be missed."]}, "run_times": {"this_property": ["r²SCAN single point (18 atoms, 4×4×4 k-mesh, spin-polarised, light settings): 29 s on 4 vCPUs (AMD EPYC).", "r²SCAN single point with exchange couplings (18 atoms, 5×5×5 k-mesh, spin-polarised): 3.2 min on 16 vCPUs (AMD EPYC).", "UppASD, classical Heisenberg Monte Carlo temperature scan with the model's ground state (2 spins and 80 couplings per cell, supercells of some thousands of spins): 42 s on 16 vCPUs (AMD EPYC).", "Together these used 64 vCPU-minutes."]}}